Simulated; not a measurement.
{"material": "amorphous SiO₂/largely crystalline HfO₂ with an oxide layer of 75% Ca and 25% Ti", "family": "dipole layers between amorphous silica and largely crystalline hafnia", "design": {"dopant": "Ti", "codopant": "Ca", "share": 75}, "added_cations_1e14_per_cm2": {"Ca": 5.44, "Ti": 1.81}, "method": "Learned potentials made this structure. NEP89 quenched the two films, and PET-MAD relaxed them, and then, with every mass set to 25 u, melted the middle of the stack at 5000 K, held it at 3200 K for 4.5 ps, cooled it to 1400 K in 9 ps and then to 100 K, and relaxed it. r²SCAN at 500 eV (PAW, Γ point, dipole correction) then relaxed it for up to 12 steps, towards 0.12 eV/Å. Atoms tagged 0 stayed where the potentials put them, and those tagged 2 moved as one body. The undoped stacks' and crystalline oxides' values were calculated beforehand in the DFT code, with the same PAW files. A threshold shift is the vacuum step of a blank, which is the same stack with a layer of HfO₂, less this stack's.", "check_against_measurements": "This method missed its check: for six elements, differences between mean shifts were 0.32 V off, where 0.25 was allowed and predicting no change gives 0.44. That supports a large change's direction, and not its size. The other quantities are unchecked. No measured shift was compared for Ca. Measured with Ti alone, in other stacks: about +0.25 V for 1 nm of its oxide (Maeng et al., Applied Physics Letters 96, 082905, 2010).", "limits": "There is no silicon channel, gate metal or fixed charge, and the layer was put at the interface by hand. The potentials have no explicit long-range electrostatics. PET-MAD's energies favour large dipoles more than r²SCAN's do, so it probably exaggerates differences between layers. The slab's free faces can set its gap. The melt's height is fixed by an assumed volume for each oxide, which the added thickness mostly repeats.", "note": "This is one small glass. Its step scatters from glass to glass by 0.6 to 1.2 V, depending on the layer, so only the mean of many is a prediction. A state's shares are as the DFT code divides it among the atoms, and another division would give other shares.", "zero_of_the_shifts": "The blank only adds HfO₂ to HfO₂, which should shift nothing, yet its vacuum step lies 0.26 ± 0.05 V from that of the stack with no layer, for an unknown cause. So the zero of these shifts is unsure by about that much, and those from the blank were mostly more negative than the measured ones.", "threshold_shift_of_all_cells_V": {"mean": -0.563, "standard_error": 0.072, "cells": 128, "mean_from_the_stack_with_no_layer": -0.298}, "r2SCAN": {"vacuum_step_hafnia_less_silica_eV": -0.47, "slab_gap_eV": 3.212, "highest_filled_state_shares": {"O": 0.94, "Si": 0.01, "Hf": 0.03, "Ca": 0.02, "Ti": 0.01}, "lowest_empty_state_shares": {"O": 0.21, "Si": 0.0, "Hf": 0.05, "Ca": 0.0, "Ti": 0.74}, "threshold_shift_V": -0.925, "largest_force_left_eV_per_angstrom": 0.059, "dopants": {"Ca": {"effective_coordination_number": 4.48, "oxygen_bond_angstrom": 2.352, "share_of_its_oxygens_on_Si": 0.25, "share_of_its_oxygens_on_Hf": 0.79}, "Ti": {"effective_coordination_number": 4.51, "oxygen_bond_angstrom": 1.857, "share_of_its_oxygens_on_Si": 0.1, "share_of_its_oxygens_on_Hf": 0.9}}, "Si_O_Si_bridges": 45, "oxygens_on_one_Si": 6, "O_O_bonds": 0}, "structure_from_the_learned_potentials": {"cell_angstrom": [10.5, 10.5, 29.0], "elements": "O O Si O Si O O O O O Si Si O O O O O O O Si O O Si O O O O O Si O O O O Si O Si O Si O O Si O O O Si O O O Si O Si Si Si Si Si O O O O O O O O O Si Si Si Si O Si O Si O O O Hf O O O O O O O Hf Hf O O O O O Hf Hf O O O O O O Hf Hf O O Hf O Hf O O Hf Hf O Hf Hf O O Hf O Hf O O Hf O O O O O O Hf O Hf O O Hf O O O Hf O Hf Hf O O Hf Hf O Ca Ca O O Ti O Ca O O O Ca Ca O O Ca O Ti O", "tags": "111011001000011111000100110010101011101010011011010000000011000001111111212212121112222111212211112111111221122112221222212122221122111211222112111111111111111111", "positions_angstrom": [[6.988, 1.569, 13.712], [8.934, 5.909, 11.058], [2.013, 0.621, 9.629], [2.556, 7.418, 8.861], [3.183, 4.32, 11.143], [9.685, 0.052, 13.094], [2.048, 0.667, 8.034], [3.734, 3.728, 6.101], [1.538, 9.601, 10.0], [0.396, 8.59, 7.817], [4.088, 7.032, 8.511], [5.14, 9.681, 6.982], [4.251, 5.845, 7.424], [4.312, 3.129, 11.022], [4.852, 0.407, 12.082], [7.658, 4.277, 12.656], [0.409, 7.23, 10.16], [0.734, 5.889, 12.486], [7.866, 5.01, 7.712], [4.957, 4.532, 6.785], [5.914, 10.472, 8.183], [1.094, 8.795, 14.079], [1.022, 4.642, 8.674], [4.654, 8.32, 7.721], [6.296, 1.592, 10.384], [6.326, 9.164, 10.46], [7.579, 8.41, 8.012], [7.849, 2.363, 8.451], [10.363, 2.771, 10.749], [9.134, 9.117, 5.94], [10.37, 3.998, 9.633], [1.551, 3.405, 7.763], [7.074, 4.359, 10.066], [1.189, 8.236, 9.165], [6.535, 9.293, 13.268], [10.204, 6.75, 11.541], [4.534, 8.18, 11.959], [7.139, 3.821, 8.531], [3.857, 5.696, 11.785], [9.204, 5.132, 5.569], [0.934, 4.322, 13.08], [6.347, 9.361, 5.906], [3.873, 10.435, 6.309], [2.326, 4.763, 9.795], [5.685, 9.448, 11.959], [7.524, 7.031, 5.825], [6.462, 6.341, 11.821], [1.055, 1.723, 10.344], [2.306, 0.413, 6.451], [3.567, 0.897, 9.991], [7.704, 5.474, 6.163], [7.001, 9.549, 9.007], [0.225, 5.644, 5.956], [2.143, 3.384, 6.221], [7.676, 8.526, 6.387], [5.615, 3.677, 8.002], [6.231, 4.824, 5.757], [2.024, 1.841, 5.717], [5.037, 6.694, 9.729], [8.927, 2.06, 10.795], [0.423, 7.21, 5.5], [0.58, 5.734, 7.55], [1.295, 9.807, 5.785], [1.266, 4.502, 5.392], [0.193, 8.676, 6.225], [5.002, 6.743, 11.321], [7.541, 5.192, 11.366], [7.814, 1.495, 9.812], [9.031, 4.441, 17.414], [10.095, 9.055, 13.544], [8.24, 10.494, 9.416], [4.752, 1.553, 10.866], [9.183, 6.897, 21.774], [2.007, 1.772, 18.553], [7.433, 9.65, 23.547], [5.686, 8.361, 23.168], [3.858, 8.046, 19.086], [2.187, 4.377, 21.584], [4.293, 8.823, 15.025], [3.937, 1.967, 23.606], [2.395, 7.271, 16.977], [7.201, 10.462, 15.975], [5.645, 7.361, 17.178], [9.189, 3.118, 23.172], [0.434, 0.533, 22.073], [5.691, 4.369, 21.587], [0.439, 1.967, 23.601], [6.255, 3.818, 15.417], [8.667, 1.645, 17.761], [2.292, 4.745, 18.0], [9.184, 8.362, 23.166], [7.459, 3.302, 17.102], [3.93, 9.651, 23.542], [7.434, 7.21, 23.594], [4.116, 5.707, 19.908], [4.023, 2.995, 19.405], [3.781, 0.352, 19.975], [7.089, 8.626, 19.274], [7.435, 5.778, 22.067], [9.277, 8.609, 19.495], [6.104, 1.992, 18.184], [2.577, 10.051, 17.488], [5.754, 7.119, 19.148], [0.153, 0.46, 19.968], [2.27, 6.705, 18.899], [3.932, 7.212, 23.593], [3.935, 4.407, 23.539], [2.006, 3.556, 19.525], [1.986, 10.202, 19.42], [0.43, 9.652, 23.538], [3.933, 5.78, 22.067], [8.786, 0.615, 14.8], [7.188, 5.72, 19.973], [7.439, 1.965, 23.608], [3.935, 0.533, 22.079], [0.436, 4.408, 23.535], [5.839, 3.778, 19.614], [5.689, 9.62, 21.589], [2.186, 6.9, 21.769], [5.689, 3.115, 23.174], [2.188, 1.647, 21.785], [9.225, 6.873, 18.709], [5.684, 6.894, 21.777], [0.696, 5.597, 19.946], [2.182, 9.623, 21.584], [9.187, 4.372, 21.584], [2.188, 3.119, 23.17], [5.688, 1.644, 21.792], [3.964, 8.587, 16.971], [9.072, 9.575, 17.862], [9.186, 1.648, 21.788], [7.436, 0.53, 22.08], [8.642, 2.761, 15.311], [9.129, 8.883, 14.885], [2.339, 3.827, 12.404], [2.184, 8.364, 23.163], [0.959, 8.381, 19.229], [7.161, 10.486, 18.064], [0.434, 5.782, 22.062], [7.439, 4.406, 23.542], [9.179, 9.623, 21.587], [4.049, 1.331, 18.042], [9.212, 4.993, 19.322], [0.435, 7.212, 23.589], [5.217, 0.54, 14.81], [4.159, 4.293, 16.499], [5.193, 10.153, 17.573], [10.439, 0.794, 15.768], [7.345, 3.228, 14.094], [0.954, 4.21, 14.642], [0.287, 2.924, 16.384], [10.406, 3.372, 12.244], [3.988, 2.1, 16.236], [9.688, 8.011, 12.366], [2.873, 7.734, 13.664], [0.49, 9.239, 16.436], [10.466, 3.178, 19.425], [7.856, 3.288, 19.55], [6.935, 8.272, 15.212], [5.989, 4.656, 17.876], [9.165, 1.785, 19.497], [7.754, 0.608, 19.97]]}, "structure_after_r2SCAN": {"cell_angstrom": [10.5, 10.5, 29.0], "elements": "O O Si O Si O O O O O Si Si O O O O O O O Si O O Si O O O O O Si O O O O Si O Si O Si O O Si O O O Si O O O Si O Si Si Si Si Si O O O O O O O O O Si Si Si Si O Si O Si O O O Hf O O O O O O O Hf Hf O O O O O Hf Hf O O O O O O Hf Hf O O Hf O Hf O O Hf Hf O Hf Hf O O Hf O Hf O O Hf O O O O O O Hf O Hf O O Hf O O O Hf O Hf Hf O O Hf Hf O Ca Ca O O Ti O Ca O O O Ca Ca O O Ca O Ti O", "tags": "111011001000011111000100110010101011101010011011010000000011000001111111212212121112222111212211112111111221122112221222212122221122111211222112111111111111111111", "positions_angstrom": [[6.816, 1.627, 13.529], [8.908, 5.93, 10.902], [2.011, 0.622, 9.627], [2.556, 7.418, 8.861], [3.171, 4.321, 11.144], [9.491, 0.072, 12.923], [2.048, 0.667, 8.034], [3.734, 3.728, 6.101], [1.547, 9.601, 9.997], [0.396, 8.59, 7.817], [4.088, 7.032, 8.511], [5.14, 9.681, 6.982], [4.251, 5.845, 7.424], [4.292, 3.119, 11.034], [4.807, 0.384, 12.041], [7.749, 4.347, 12.616], [0.418, 7.242, 10.156], [0.663, 5.895, 12.447], [7.866, 5.01, 7.712], [4.957, 4.532, 6.785], [5.914, 10.472, 8.183], [0.934, 8.892, 13.947], [1.022, 4.642, 8.674], [4.654, 8.32, 7.721], [6.283, 1.591, 10.371], [6.306, 9.151, 10.433], [7.579, 8.41, 8.012], [7.849, 2.363, 8.451], [10.359, 2.769, 10.742], [9.134, 9.117, 5.94], [10.369, 3.986, 9.617], [1.551, 3.405, 7.763], [7.032, 4.351, 10.062], [1.189, 8.236, 9.165], [6.534, 9.293, 13.21], [10.144, 6.754, 11.493], [4.51, 8.182, 11.911], [7.139, 3.821, 8.531], [3.864, 5.692, 11.762], [9.204, 5.132, 5.569], [0.91, 4.347, 13.069], [6.347, 9.361, 5.906], [3.873, 10.435, 6.309], [2.322, 4.768, 9.792], [5.66, 9.443, 11.926], [7.524, 7.031, 5.825], [6.459, 6.355, 11.802], [1.05, 1.718, 10.339], [2.306, 0.413, 6.451], [3.564, 0.909, 9.96], [7.704, 5.474, 6.163], [7.001, 9.549, 9.007], [0.225, 5.644, 5.956], [2.143, 3.384, 6.221], [7.676, 8.526, 6.387], [5.615, 3.677, 8.002], [6.231, 4.824, 5.757], [2.024, 1.841, 5.717], [5.048, 6.686, 9.713], [8.913, 2.081, 10.788], [0.423, 7.21, 5.5], [0.58, 5.734, 7.55], [1.295, 9.807, 5.785], [1.266, 4.502, 5.392], [0.193, 8.676, 6.225], [4.999, 6.743, 11.304], [7.542, 5.223, 11.318], [7.807, 1.498, 9.816], [8.773, 4.597, 17.215], [9.926, 9.102, 13.422], [8.235, 10.498, 9.415], [4.741, 1.551, 10.853], [8.944, 7.036, 21.568], [1.747, 1.925, 18.319], [7.195, 9.789, 23.341], [5.447, 8.5, 22.962], [3.628, 8.16, 18.887], [1.949, 4.516, 21.378], [4.108, 8.951, 14.851], [3.698, 2.106, 23.4], [2.16, 7.422, 16.771], [7.012, 10.547, 15.814], [5.425, 7.486, 16.994], [8.951, 3.257, 22.966], [0.196, 0.672, 21.867], [5.452, 4.508, 21.381], [0.2, 2.106, 23.395], [6.028, 3.877, 15.225], [8.458, 1.774, 17.583], [2.075, 4.885, 17.809], [8.945, 8.501, 22.96], [7.225, 3.42, 16.941], [3.692, 9.79, 23.336], [7.196, 7.348, 23.388], [3.913, 5.818, 19.706], [3.769, 3.12, 19.198], [3.533, 0.499, 19.762], [6.855, 8.765, 19.073], [7.196, 5.917, 21.862], [9.044, 8.752, 19.317], [5.866, 2.104, 17.984], [2.368, 10.187, 17.307], [5.526, 7.253, 18.968], [-0.091, 0.611, 19.77], [2.03, 6.841, 18.689], [3.694, 7.35, 23.388], [3.696, 4.545, 23.334], [1.773, 3.7, 19.331], [1.738, 10.358, 19.218], [0.192, 9.791, 23.332], [3.695, 5.919, 21.862], [8.581, 0.666, 14.623], [6.95, 5.863, 19.759], [7.2, 2.104, 23.403], [3.697, 0.672, 21.874], [0.198, 4.547, 23.329], [5.565, 3.931, 19.408], [5.45, 9.759, 21.383], [1.947, 7.038, 21.564], [5.451, 3.254, 22.968], [1.949, 1.786, 21.58], [9.001, 7.022, 18.523], [5.446, 7.032, 21.571], [0.47, 5.737, 19.734], [1.944, 9.762, 21.378], [8.949, 4.511, 21.378], [1.949, 3.258, 22.964], [5.45, 1.783, 21.586], [3.75, 8.716, 16.791], [8.848, 9.706, 17.684], [8.947, 1.787, 21.582], [7.198, 0.669, 21.875], [8.436, 2.81, 15.184], [8.979, 8.946, 14.771], [2.335, 3.866, 12.422], [1.945, 8.502, 22.957], [0.729, 8.528, 19.011], [6.929, 10.609, 17.892], [0.196, 5.921, 21.856], [7.201, 4.545, 23.336], [8.94, 9.762, 21.381], [3.809, 1.459, 17.838], [8.972, 5.143, 19.115], [0.197, 7.351, 23.384], [5.021, 0.649, 14.695], [3.874, 4.388, 16.248], [4.966, 10.288, 17.35], [10.235, 0.86, 15.591], [7.176, 3.278, 13.965], [0.932, 4.259, 14.632], [0.103, 2.928, 16.314], [10.42, 3.363, 12.233], [3.743, 2.201, 16.026], [9.554, 7.991, 12.297], [2.72, 7.876, 13.52], [0.294, 9.302, 16.297], [10.225, 3.328, 19.203], [7.6, 3.438, 19.315], [6.816, 8.317, 15.175], [5.717, 4.771, 17.652], [8.924, 1.942, 19.316], [7.521, 0.744, 19.777]]}, "run_times": ["melt and quench of 2 cells with the learned potential PET-MAD, 64 runs (162 atoms): 3,599 to 6,695 s each on 4 vCPUs (AMD EPYC, Intel Xeon).", "r²SCAN relaxation, 128 runs (162 atoms): 122 to 796 s each on 16 vCPUs (AMD EPYC, Intel Xeon).", "HSE06 single point, 4 runs (162 atoms): 448 to 781 s each on 16 vCPUs (AMD EPYC, Intel Xeon)."]}